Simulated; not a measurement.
{"formula": "Rb3Sc3TiS8", "space_group": "R-3m", "property": "spin–orbit splittings at the band edges", "method": {"name": "r²SCAN with spin–orbit coupling", "program": "dft", "known_error": "In our tests on 11 semiconductors with no atom heavier than tellurium, r²SCAN's split-off energies were typically 5% under the measured ones (in Carrier and Wei, arXiv:cond-mat/0403409), while its gaps are usually too narrow, and its spin splittings have had only one test against measurement (Sakano et al., arXiv:1205.3005)."}, "notes": ["The bands, and so the gap, were made self-consistent with spin–orbit coupling, with no atom moved.", "The crystal has an inversion, which with time reversal keeps every level twofold, so no band's spins are split.", "The remaining notes are on the crystal's structure and ground state.", "The gap in r²SCAN+rVV10 is typically 20 to 30% too narrow, by our tests."], "values": {"r²SCAN_gap_without_the_coupling_eV": 1.26, "r²SCAN_gap_with_the_coupling_eV": 1.23, "valence_top_at": "Γ", "conduction_bottom_at": "Γ", "valence_spin_splitting_meV": 0, "valence_spin_splitting_coefficient_α_eV_Å": 0, "conduction_spin_splitting_meV": 0, "conduction_spin_splitting_coefficient_α_eV_Å": 0}, "structure": {"cell": {"a": 7.441, "c": 23.119}, "sites": [["Rb", "9d", 0.5, 0, 0.5], ["Sc", "9e", 0.5, 0, 0], ["Ti", "3a", 0, 0, 0], ["S", "6c", 0, 0, 0.2721], ["S", "18h", 0.1599, 0.8401, 0.0596]], "relaxed_in": "r²SCAN+rVV10", "starting_structure": "a calculated one from the Alexandria database"}, "ground_state": {"method": "r²SCAN+rVV10", "program": "dft", "energy_above_hull_meV_per_atom": 19, "magnetic_order": "none"}, "notes_on_the_results": {"notes": ["Without the coupling, the conduction edge at Γ has three levels within 98 meV. With it, the second pair of levels there lies 94 meV higher than the first, and the third 105 meV higher. The closest fit to one threefold level has a split-off energy of 18 meV. That doesn't count as a value, since unrelated levels can fit so small an energy by chance.", "Without the coupling, the valence edge isn't a threefold level that lies clear of the other bands, so it gets no split-off energy."]}, "run_times": {"this_property": ["r²SCAN single point, 2 runs (15 atoms): 8 s (25 k-points) and 19 s (100 k-points) on 4 vCPUs (Intel Xeon).", "r²SCAN single point with band energies (15 atoms, 25 k-points, bands at 39 k-points): 11 s on 16 vCPUs (Intel Xeon).", "r²SCAN single point with band energies (15 atoms, 25 k-points, bands at 3 k-points): 9 s on 4 vCPUs (Intel Xeon).", "r²SCAN+SOC single point with band energies (15 atoms, 25 k-points, with a search for the band edges over many further k-points): 19 s on 16 vCPUs (Intel Xeon).", "Together these used 10 vCPU-minutes."]}}